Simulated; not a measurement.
{"formula": "SrV4O9", "space_group": "P4/n", "property": "surface energy and band edges", "of": {"face": "(1 1 1)", "termination": "O (out of VO2), with O (out of VO2) at 0.60 Å, VO (out of VO2) at 1.23 Å, O at 1.46 Å, VO (out of VO2) at 1.94 Å and O at 2.06 Å beneath it as cut"}, "method": {"name": "r²SCAN+U (U = 1 eV on V) on a slab", "program": "dft", "known_error": "Magnets with a gap are untested, and on ten faces of other crystals ionisation energies were on average 0.8 eV too low in r²SCAN and 0.4 eV off in HSE06, and up to 1.7 and 1.1 too low. No slab in those tests had a U."}, "notes": ["The slab was started in the crystal's magnetic order, and no other was tried at the face.", "The band edges are the crystal's own, and leave out the face's states in the gap.", "The moments are sizes, for each element's outermost atoms, however deep those lie. Each is within a sphere whose radius is about 0.4 of its atom's shortest bond, so a change in that bond at the face changes the value by that alone.", "The cut isn't flat, but goes round some atoms.", "The cut breaks 8.5 Sr–O (2.55 to 2.60 Å) and 4.3 V–O (1.97 Å) bonds per nm², for the two new faces together.", "The slab is bare and stoichiometric. A learned potential (PET-OMat) chose its cut and starting positions, from which r²SCAN+U relaxed it, with its middle held. A reconstruction may have been missed.", "The remaining notes are on the crystal's structure and ground state.", "r²SCAN+U can choose the wrong magnetic order, or give one to a crystal that really has none.", "A U can give moments to a compound with one d electron that really has none, as it does the metal SrVO₃, and VO₂, whose ions really pair."], "caution": "Some of these results are doubtful; see the notes after them.", "structure": {"origin_choice": 2, "cell": {"a": 8.353, "c": 5.32}, "sites": [["Sr", "2c", 0.25, 0.25, 0.3542], ["V", "8g", 0.0374, 0.6588, 0.1208], ["O", "2a", 0.25, 0.75, 0], ["O", "8g", 0.0069, 0.6736, 0.4181], ["O", "8g", 0.042, 0.1426, 0.031]], "relaxed_in": "r²SCAN+U (U = 1 eV on V)", "starting_structure": "a measured one from the Crystallography Open Database", "slab": {"atoms": 140, "thickness_A": 19.8, "surface_cell": {"a": 9.9, "b": 9.9, "gamma": 73.2}}}, "values": {"surface_energy_J_per_m2": 0.82, "ionisation_energy_eV": 6.31, "electron_affinity_eV": 3.96, "gap_at_face_eV": 1.53, "filled_surface_states_above_valence_top_eV": 0.58, "empty_surface_states_below_conduction_bottom_eV": 0.23, "tensile_surface_stress_averaged_over_directions_N_per_m": 0.5, "outer_atoms_move_out_from_slab_middle_A": {"O": -0.52}, "moment_within_spheres_of_topmost_atoms_μB": {"V": 0.66}, "their_moment_within_spheres_in_the_crystal_μB": {"V": 0.7}}, "ground_state": {"method": "r²SCAN+U", "program": "dft", "energy_above_hull_meV_per_atom": 17, "magnetic_order": "antiferromagnetic"}, "notes_on_the_results": {"notes": ["Relaxing moves O atoms by up to 1.1 Å, so the values are of a face that has rearranged, and may no longer end as it was cut.", "A calculation of the band edges in HSE06 failed.", "In the slab's middle, the orbitals that have a U started from the crystal's own filling. Near its faces they went on from a thinner slab's, which had started from that too. The free atoms were slightly shaken. Some or all of the outer V ions ended in another filling than the crystal's. The outer ions' other fillings weren't searched, and one may lie lower."]}, "run_times": {"this_property": ["The learned potential PET-OMat, first guess at the structure, which DFT may not use (28 atoms): 10 s on 4 vCPUs (AMD EPYC).", "The learned potential PET-OMat, screening and relaxations of candidate slabs, 4 runs: from 2.3 min (at most 96 atoms, 1 face) to 10 min (at most 200 atoms, 5 faces) on 16 vCPUs, summing to 21 min.", "r²SCAN+U relaxation in a fixed cell, 8 runs (spin-polarised): from 2.0 min (28 atoms, 36 k-points, 6 steps) to 24 min (84 atoms, 4 k-points, cell with vacuum, 10 steps) on 16 vCPUs (AMD EPYC), summing to 74 min.", "r²SCAN+U relaxation in a fixed cell (140 atoms, 4 k-points, spin-polarised, cell with vacuum, 8 steps): 38 min on 32 vCPUs (AMD EPYC).", "r²SCAN+U single point, 11 runs (spin-polarised): from 13 s (28 atoms, 36 k-points) to 12 min (84 atoms, 9 k-points, cell with vacuum) on 16 vCPUs, summing to 44 min.", "r²SCAN+U single point (140 atoms, 9 k-points, spin-polarised, cell with vacuum): 21 min on 32 vCPUs (AMD EPYC).", "r²SCAN+U single point with band energies, 3 runs (spin-polarised, cell with vacuum): from 13 min (84 atoms, 9 k-points, bands at 20 k-points) to 34 min (140 atoms, 9 k-points, bands at 14 k-points) on 32 vCPUs, summing to 67 min.", "r²SCAN+U single point with band energies (28 atoms, 36 k-points, bands at 1 k-point, spin-polarised): 34 s on 16 vCPUs (Intel Xeon).", "HSE06 single point with band energies (28 atoms, 36 k-points, bands at 2 k-points, spin-polarised): 7.7 min on 16 vCPUs (AMD EPYC).", "HSE06 single point, 2 runs (56 atoms, spin-polarised, cell with vacuum): 62 min (4 k-points) and 85 min (6 k-points) on 16 vCPUs (AMD EPYC).", "HSE06 single point, unfinished (84 atoms, 4 k-points, spin-polarised, cell with vacuum): 5.0 h on 32 vCPUs (AMD EPYC).", "Together these used 305 vCPU-hours.", "These runs were for 3 cuts of its faces together."]}}